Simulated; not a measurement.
{"formula": "C10H11NO3S", "space_group": "P-1", "property": "orbital make-up of the electronic states", "method": {"name": "r²SCAN+rVV10, with Löwdin's projections of the states", "program": "our DFT code", "known_error": "In our tests on 61 crystals, our DFT code and VASP agreed within 0.05 eV on a centre and 1 point on a share nine times in ten, but another choice of orbitals often changes a share by 10 to 60% of itself, and typically moves a centre by 0.1 eV, or by 0.3 for an early metal's d and 0.7 for a metal's p."}, "notes": ["Our DFT code projects the states on free atoms' orbitals, made orthogonal by Löwdin's method, and our own script averages over energy, so counts and shares are approximate.", "A shell's centre is the mean energy of the middle 80% of its filled states, over all its element's atoms, and its marks are the means around their 10% and 90% points. Its count includes its share of the bonds, so a formally empty shell has one too.", "Energies are from the valence-band top, and states are counted down to −12 eV. A shell may have gaps between its marks, so its centre is a mean and needn't be a level. Weight in a distant band can pull a mark far out, and the centre too.", "The shares of the highest filled and the lowest empty state are means over any states that are degenerate with them. Those within 0.3 eV can differ, since a flatter band nearby can outweigh that state.", "The rest of the states lies in shells that aren't named, such as most elements' outer s, or in no orbital, as between the atoms.", "The remaining notes are on the crystal's structure and ground state.", "In a crystal of molecules, the gap in r²SCAN+rVV10 was typically 35 to 45% narrower than by G₀W₀ in our tests."], "caution": "Some of these results are doubtful; see the notes after them.", "values": {"filled_shells": {"C 2p": {"electrons_per_atom": 2.9, "centre_eV": -4.98, "lower_mark_eV": -9.5, "upper_mark_eV": -1.3}, "H 1s": {"electrons_per_atom": 0.7, "centre_eV": -5.43, "lower_mark_eV": -10.1, "upper_mark_eV": -2.8}, "O 2p": {"electrons_per_atom": 4.7, "centre_eV": -3.82, "lower_mark_eV": -7.2, "upper_mark_eV": -1.1}, "N 2p": {"electrons_per_atom": 3.6, "centre_eV": -5.24, "lower_mark_eV": -11.1, "upper_mark_eV": -0.3}, "S 3p": {"electrons_per_atom": 1.5, "centre_eV": -7.46, "lower_mark_eV": -10.2, "upper_mark_eV": -4.5}}, "shares_within_0.3_eV_of_the_valence_band_top_percent": {"C 2p": 59, "N 2p": 28, "O 2p": 8, "H 1s": 2, "the rest": 2}, "shares_within_0.3_eV_of_the_conduction_band_bottom_percent": {"C 2p": 71, "O 2p": 19, "H 1s": 3, "N 2p": 2, "S 3p": 1, "the rest": 4}, "shares_of_the_highest_filled_state_percent": {"C 2p": 63, "N 2p": 26, "O 2p": 6, "H 1s": 2, "the rest": 2}, "shares_of_the_lowest_empty_state_percent": {"C 2p": 71, "O 2p": 20, "H 1s": 3, "S 3p": 2, "N 2p": 1, "the rest": 4}}, "structure": {"cell": {"a": 6.808, "b": 7.927, "c": 9.454, "alpha": 100.39, "beta": 94.48, "gamma": 104.95}, "sites": [["C", "2i", -0.0003, 0.0485, 0.1924], ["C", "2i", 0.1997, 0.4384, 0.8352], ["C", "2i", 0.2173, 0.9427, 0.8465], ["C", "2i", 0.2253, 0.3863, 0.6762], ["C", "2i", 0.2484, 0.5231, 0.5887], ["C", "2i", 0.253, 0.7025, 0.6448], ["C", "2i", 0.2657, 0.4704, 0.4419], ["C", "2i", 0.2688, 0.821, 0.5502], ["C", "2i", 0.2833, 0.5882, 0.3497], ["C", "2i", 0.2836, 0.7636, 0.405], ["H", "2i", 0.0147, 0.9181, 0.142], ["H", "2i", 0.0385, 0.0662, 0.3093], ["H", "2i", 0.0372, 0.4206, 0.8463], ["H", "2i", 0.1096, 0.1504, 0.1531], ["H", "2i", 0.2567, 0.9714, 0.9637], ["H", "2i", 0.2623, 0.3582, 0.8993], ["H", "2i", 0.2669, 0.3335, 0.4037], ["H", "2i", 0.2682, 0.9578, 0.5885], ["H", "2i", 0.3298, 0.0406, 0.805], ["H", "2i", 0.297, 0.8581, 0.334], ["H", "2i", 0.2999, 0.546, 0.237], ["O", "2i", 0.2212, 0.232, 0.6276], ["O", "2i", 0.2647, 0.7207, 0.048], ["O", "2i", 0.453, 0.3168, 0.0926], ["N", "2i", 0.2382, 0.7621, 0.7919], ["S", "2i", 0.3304, 0.6625, 0.9108]], "relaxed_in": "r²SCAN+rVV10", "starting_structure": "a measured one from the Crystallography Open Database"}, "ground_state": {"method": "r²SCAN+rVV10", "program": "our DFT code", "energy_above_hull_meV_per_atom": 226, "magnetic_order": "none"}, "notes_on_the_results": {"notes": ["What a shell has below the lowest energy that is counted, as in the 2s bands of N, O and F, is left out, so its count can be short. That limit may run through a band here, so the marks and centres of H 1s, N 2p and S 3p may depend on it.", "The remaining notes are on the crystal's structure and ground state.", "Its volume ends 7% smaller than in the measured structure from which it began. The calculation leaves out thermal and zero-point expansion."]}, "run_times": {"this_property": ["Our DFT code, r²SCAN+rVV10 single point with density of states (52 atoms, 48 k-points, 432-point k-mesh for the density of states): 83 s on 16 vCPUs (AMD EPYC)."]}}